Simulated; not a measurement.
{"formula": "MgTa2O6", "space_group": "P4_2/mnm", "property": "the electronic and static permittivities, Born charges and optical vibrations at Γ", "method": {"name": "the dielectric response, starting from the crystal as relaxed in revPBE", "program": "our DFT code", "run_in": "revPBE", "as_run": ["Our DFT code calculated the response to a field and the vibrations at Γ by perturbation theory in revPBE, for the relaxed crystal."], "by_quantity": ["birefringence: revPBE, of the electrons alone, at long wavelengths; in size", "refractive index: revPBE, of the electrons alone, at long wavelengths"], "in_general": "Perturbation theory gives the electronic permittivity and, except in most magnets, the Born charges. Where it can't take the ground state's functional, another stands in. Harmonic vibrations give the ions' part. Against measurements, r²SCAN's electronic permittivity was typically 5% off (HSE06's 2%), at worst 31% high or 66% low, and the top frequency 3%. Across 120 crystals, r²SCAN's static permittivity was typically 4% off below 20, and 21% above. Our DFT code gives the electrons' response and force constants. A repeat uses VASP. Our own scripts take slopes where runs give only forces or Berry phases, impose symmetry and sum rules, find the modes, and apply Gonze and Lee's formulas."}, "notes": ["Our DFT code calculated the response to a field and the vibrations at Γ by perturbation theory in revPBE, for the relaxed crystal."], "caution": "Some of these results are doubtful; see the notes after them.", "structure": {"cell": {"a": 4.804, "c": 9.293}, "sites": [["Mg", "2a", 0, 0, 0], ["Ta", "4e", 0, 0, 0.3318], ["O", "4f", 0.3125, 0.3125, 0], ["O", "8j", 0.2969, 0.2969, 0.3228]], "relaxed_in": "revPBE", "starting_structure": "a measured one from the Crystallography Open Database"}, "values": {"electronic_permittivity": 5.04, "static_permittivity": null, "refractive_index": 2.246, "birefringence": 0.098, "lowest_optical_vibration_at_Γ_in_cm⁻¹": -21, "highest_vibration_at_Γ_without_the_longitudinal_shift_in_cm⁻¹": 841, "highest_vibration_at_Γ_with_the_longitudinal_shift_in_cm⁻¹": 841}, "notes_on_the_results": {"notes": ["Electronic permittivity ε∞, with the ions held: 4.89 in the plane of a and b and 5.34 along c, with a mean of 5.04. Well below the gap and above the vibrations, the mean gives a refractive index of 2.246, and the birefringence is 0.098, with the higher index for a field along c.", "Born charges in e, as means over directions: Mg +2.41 (principal values +2.07, +2.55 and +2.61), Ta +7.17 (principal values +6.07, +7.67 and +7.77), O1 −2.60 (principal values −4.18, −2.38 and −1.25), O2 −2.89 (principal values −5.46, −1.87 and −1.33).", "The static permittivity is too unsure to count as a result. A vibration at Γ is imaginary, at 21i cm⁻¹, so in revPBE the crystal would distort, unless zero-point motion or heat holds it. The ions' response holds only at a minimum. Moving the atoms along the vibration at 21i cm⁻¹ would lower the space group to P2_1/c or C2/m, or further, depending on how its components are combined. As calculated, the static permittivity would be 38.4 in the plane of a and b and 38.9 along c, with a mean of 38.6.", "Optical vibrations at Γ, without the longitudinal shift, run from 21i to 841 cm⁻¹, and number 51. The lowest one's kinetic energy is 100% Ta, and the highest one's 99% O. With the field that a long polar wave brings, the polar vibrations reach 835 cm⁻¹ at most, so the highest frequency is still the 841 of one that isn't polar."], "on_the_method": {"caveats": ["The static permittivity is too unsure to count as a result. A vibration at Γ is imaginary, at 21i cm⁻¹, so in revPBE the crystal would distort, unless zero-point motion or heat holds it."]}}, "run_times": {"this_calculation": ["Our DFT code, revPBE DFPT Γ-point phonons, permittivity and Born charges with their ground state (18 atoms, 64 k-points, 64-point k-mesh for the density and further k-points of its own for the field's response): 19 s on 16 vCPUs (AMD EPYC)."]}}